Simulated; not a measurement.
{"material": "amorphous SiO₂/largely crystalline HfO₂ with an oxide layer of 50% Ge and 50% Mo", "family": "dipole layers between amorphous silica and largely crystalline hafnia", "design": {"dopant": "Mo", "codopant": "Ge", "share": 50}, "added_cations_1e14_per_cm2": {"Ge": 3.63, "Mo": 3.63}, "method": "Learned potentials made this structure. NEP89 quenched the two films, and PET-MAD relaxed them, and then, with every mass set to 25 u, melted the middle of the stack at 5000 K, held it at 3200 K for 4.5 ps, cooled it to 1400 K in 9 ps and then to 100 K, and relaxed it. r²SCAN at 500 eV (PAW, Γ point, dipole correction) then relaxed it for up to 12 steps, towards 0.12 eV/Å. Atoms tagged 0 stayed where the potentials put them, and those tagged 2 moved as one body. The undoped stacks' and crystalline oxides' values were calculated beforehand in the DFT code, with the same PAW files. A threshold shift is the vacuum step of a blank, which is the same stack with a layer of HfO₂, less this stack's.", "check_against_measurements": "This method missed its check: for six elements, differences between mean shifts were 0.32 V off, where 0.25 was allowed and predicting no change gives 0.44. That supports a large change's direction, and not its size. The other quantities are unchecked. No measured shift was compared for Ge. No measured shift was compared for Mo.", "limits": "There is no silicon channel, gate metal or fixed charge, and the layer was put at the interface by hand. The potentials have no explicit long-range electrostatics. PET-MAD's energies favour large dipoles more than r²SCAN's do, so it probably exaggerates differences between layers. The slab's free faces can set its gap. The melt's height is fixed by an assumed volume for each oxide, which the added thickness mostly repeats.", "note": "This is one small glass. Its step scatters from glass to glass by 0.6 to 1.2 V, depending on the layer, so only the mean of many is a prediction. A state's shares are as the DFT code divides it among the atoms, and another division would give other shares.", "zero_of_the_shifts": "The blank only adds HfO₂ to HfO₂, which should shift nothing, yet its vacuum step lies 0.26 ± 0.05 V from that of the stack with no layer, for an unknown cause. So the zero of these shifts is unsure by about that much, and those from the blank were mostly more negative than the measured ones.", "threshold_shift_of_all_cells_V": {"mean": -0.362, "standard_error": 0.067, "cells": 127, "mean_from_the_stack_with_no_layer": -0.097}, "r2SCAN": {"vacuum_step_hafnia_less_silica_eV": -0.555, "slab_gap_eV": 2.069, "highest_filled_state_shares": {"O": 0.95, "Si": 0.0, "Hf": 0.05, "Ge": 0.0, "Mo": 0.0}, "lowest_empty_state_shares": {"O": 0.38, "Si": 0.0, "Hf": 0.03, "Ge": 0.01, "Mo": 0.58}, "threshold_shift_V": -0.413, "largest_force_left_eV_per_angstrom": 0.078, "dopants": {"Ge": {"effective_coordination_number": 4.21, "oxygen_bond_angstrom": 1.777, "share_of_its_oxygens_on_Si": 0.35, "share_of_its_oxygens_on_Hf": 0.47}, "Mo": {"effective_coordination_number": 4.44, "oxygen_bond_angstrom": 1.82, "share_of_its_oxygens_on_Si": 0.11, "share_of_its_oxygens_on_Hf": 0.67}}, "Si_O_Si_bridges": 42, "oxygens_on_one_Si": 12, "O_O_bonds": 0}, "structure_from_the_learned_potentials": {"cell_angstrom": [10.5, 10.5, 30.0], "elements": "O O O Si O O Si O O Si Si Si O O Si Si O Si O Si O Si Si Si O O Si O Si O O O Si Si O O Si O O Si O O Si O O O O O O O O O O Si O Si Si O O Si O O O O O O O O Si O O O O Hf Hf O O O O O O O O Hf Hf O O Hf O O O Hf O O O O Hf Hf O O O O Hf O Hf O O O Hf O Hf Hf O O O O O Hf Hf Hf O O O Hf Hf O O Hf O Hf O O O Hf O Hf O O O O Hf O Hf O Ge Ge O Mo O O O Ge O Ge O O Mo O O Mo O O O O O O O O O Mo O O", "tags": "0110111100111100010000100000110111010111101111010000110011100111100010102121122122212112121111111122221112222122121112211221221112222211211222111111111111111111111111111111", "positions_angstrom": [[9.99, 1.163, 5.357], [6.976, 1.273, 10.864], [4.134, 0.66, 15.164], [6.334, 0.602, 7.147], [10.339, 8.31, 9.314], [8.292, 5.38, 13.085], [9.168, 4.001, 13.259], [0.896, 9.577, 11.448], [8.33, 4.993, 7.849], [7.31, 4.896, 9.113], [0.195, 1.867, 9.302], [4.799, 8.512, 10.007], [5.631, 10.032, 13.365], [1.221, 2.661, 10.278], [10.016, 8.405, 7.738], [2.273, 7.023, 6.967], [2.165, 5.665, 6.069], [8.553, 6.946, 13.324], [5.89, 4.426, 8.433], [10.462, 2.546, 6.146], [2.137, 4.033, 8.138], [7.879, 7.685, 5.924], [3.981, 3.643, 13.143], [8.198, 4.75, 6.233], [9.816, 9.944, 7.237], [5.176, 10.099, 6.595], [4.969, 8.501, 6.817], [7.59, 0.715, 6.128], [8.074, 2.456, 10.987], [6.71, 6.032, 10.133], [8.616, 7.689, 7.361], [5.045, 4.708, 12.438], [1.3, 3.847, 11.398], [10.345, 9.663, 10.203], [2.608, 6.528, 8.492], [7.726, 3.792, 10.187], [9.007, 10.452, 5.912], [2.601, 3.577, 12.3], [3.948, 4.741, 9.971], [7.239, 10.354, 10.11], [3.122, 0.008, 12.715], [3.49, 7.952, 6.372], [6.741, 8.986, 13.917], [9.987, 7.245, 12.544], [9.335, 1.946, 10.144], [4.661, 2.136, 13.104], [8.546, 9.016, 5.16], [0.032, 4.064, 12.36], [6.987, 0.029, 8.512], [0.841, 7.789, 7.016], [8.214, 6.169, 5.39], [1.482, 3.083, 5.785], [4.561, 7.237, 10.971], [4.399, 0.595, 13.55], [6.249, 7.796, 6.079], [5.566, 3.624, 7.034], [2.548, 5.13, 9.282], [7.24, 7.818, 12.862], [0.574, 0.308, 9.328], [2.477, 4.132, 6.553], [10.492, 2.224, 7.729], [8.314, 2.799, 12.548], [6.102, 9.308, 10.555], [3.42, 9.355, 10.357], [3.588, 4.05, 14.671], [5.664, 2.043, 7.347], [4.088, 3.887, 6.406], [4.992, 8.235, 8.406], [2.516, 9.389, 11.704], [6.736, 4.058, 5.986], [1.453, 5.189, 10.48], [9.41, 3.754, 5.803], [3.558, 0.394, 22.826], [9.09, 0.277, 20.717], [2.146, 5.651, 23.311], [8.166, 9.892, 13.999], [2.209, 9.229, 21.21], [8.766, 2.153, 24.791], [8.768, 9.148, 24.792], [10.291, 6.48, 20.623], [1.03, 0.402, 23.026], [6.282, 3.903, 23.026], [0.708, 9.152, 24.838], [3.348, 3.908, 20.632], [10.062, 0.401, 24.418], [1.34, 6.862, 14.821], [9.844, 6.304, 16.87], [2.146, 9.151, 23.312], [7.76, 2.706, 16.81], [8.767, 5.653, 24.793], [1.06, 4.742, 16.522], [8.514, 3.796, 20.491], [4.973, 3.931, 17.136], [5.134, 10.253, 20.268], [7.752, 5.556, 21.158], [6.275, 7.499, 20.299], [1.533, 7.384, 20.542], [3.075, 4.069, 16.587], [8.81, 7.396, 22.834], [3.516, 9.149, 24.784], [8.81, 0.397, 22.835], [0.708, 2.152, 24.839], [8.854, 1.077, 17.347], [7.816, 9.262, 21.255], [7.668, 7.389, 16.693], [6.282, 0.404, 23.026], [3.557, 3.898, 22.828], [1.029, 3.901, 23.023], [4.81, 7.401, 24.413], [10.34, 2.469, 17.489], [7.398, 9.152, 23.319], [2.144, 2.152, 23.311], [10.18, 9.006, 20.286], [5.956, 2.152, 24.839], [2.325, 5.631, 21.176], [8.62, 7.93, 18.527], [10.034, 2.121, 20.345], [4.809, 0.4, 24.412], [10.062, 3.901, 24.417], [9.518, 4.242, 16.804], [2.143, 2.163, 21.094], [1.031, 7.401, 23.025], [6.283, 7.403, 23.028], [1.136, 2.107, 19.029], [4.81, 3.901, 24.412], [5.956, 5.651, 24.84], [7.534, 5.279, 16.84], [6.116, 1.367, 19.759], [7.549, 1.965, 21.184], [7.396, 2.152, 23.318], [3.515, 2.15, 24.782], [3.517, 5.653, 24.783], [0.71, 5.65, 24.838], [10.062, 7.4, 24.417], [8.378, 9.648, 16.611], [8.548, 7.407, 20.669], [3.559, 7.397, 22.826], [2.617, 0.736, 18.885], [5.209, 1.019, 17.818], [8.807, 3.9, 22.835], [7.397, 5.652, 23.32], [5.956, 9.154, 24.839], [3.366, 0.356, 20.736], [2.526, 2.103, 16.742], [5.14, 5.608, 10.921], [6.633, 3.9, 17.525], [5.839, 7.124, 17.67], [1.15, 6.691, 16.642], [6.837, 3.4, 19.205], [2.349, 3.712, 18.867], [8.753, 9.872, 10.528], [0.948, 7.741, 13.337], [0.508, 9.304, 14.045], [10.226, 8.826, 18.392], [3.187, 9.52, 17.036], [4.592, 2.307, 20.589], [3.671, 0.634, 16.974], [9.948, 0.838, 15.467], [0.177, 8.669, 16.533], [5.05, 6.877, 19.276], [9.294, 4.402, 18.847], [2.439, 7.93, 12.494], [1.085, 7.604, 18.47], [10.38, 0.12, 18.416], [8.819, 7.446, 14.872], [9.453, 3.833, 14.815], [4.767, 5.167, 19.75], [3.498, 7.647, 19.531], [7.907, 0.568, 19.042], [9.599, 9.681, 15.132], [6.425, 8.34, 15.354], [2.837, 6.22, 17.039]]}, "structure_after_r2SCAN": {"cell_angstrom": [10.5, 10.5, 30.0], "elements": "O O O Si O O Si O O Si Si Si O O Si Si O Si O Si O Si Si Si O O Si O Si O O O Si Si O O Si O O Si O O Si O O O O O O O O O O Si O Si Si O O Si O O O O O O O O Si O O O O Hf Hf O O O O O O O O Hf Hf O O Hf O O O Hf O O O O Hf Hf O O O O Hf O Hf O O O Hf O Hf Hf O O O O O Hf Hf Hf O O O Hf Hf O O Hf O Hf O O O Hf O Hf O O O O Hf O Hf O Ge Ge O Mo O O O Ge O Ge O O Mo O O Mo O O O O O O O O O Mo O O", "tags": "0110111100111100010000100000110111010111101111010000110011100111100010102121122122212112121111111122221112222122121112211221221112222211211222111111111111111111111111111111", "positions_angstrom": [[9.99, 1.163, 5.357], [6.946, 1.274, 10.847], [4.177, 0.656, 15.065], [6.334, 0.602, 7.147], [10.32, 8.306, 9.312], [8.266, 5.358, 13.003], [9.155, 3.992, 13.201], [0.881, 9.586, 11.42], [8.33, 4.993, 7.849], [7.31, 4.896, 9.113], [0.175, 1.857, 9.294], [4.787, 8.511, 9.998], [5.634, 10.03, 13.237], [1.197, 2.646, 10.266], [10.016, 8.405, 7.738], [2.273, 7.023, 6.967], [2.165, 5.665, 6.069], [8.541, 6.924, 13.226], [5.89, 4.426, 8.433], [10.462, 2.546, 6.146], [2.137, 4.033, 8.138], [7.879, 7.685, 5.924], [3.988, 3.625, 13.079], [8.198, 4.75, 6.233], [9.816, 9.944, 7.237], [5.176, 10.099, 6.595], [4.969, 8.501, 6.817], [7.59, 0.715, 6.128], [8.053, 2.446, 10.968], [6.718, 6.05, 10.11], [8.616, 7.689, 7.361], [5.053, 4.701, 12.399], [1.291, 3.841, 11.369], [10.319, 9.663, 10.193], [2.608, 6.528, 8.492], [7.704, 3.798, 10.197], [9.007, 10.452, 5.912], [2.599, 3.572, 12.25], [3.956, 4.752, 9.952], [7.22, 10.353, 10.107], [3.109, -0.011, 12.667], [3.49, 7.952, 6.372], [6.751, 8.992, 13.791], [9.974, 7.203, 12.44], [9.294, 1.937, 10.095], [4.657, 2.121, 12.994], [8.546, 9.016, 5.16], [0.016, 4.063, 12.309], [6.987, 0.029, 8.512], [0.841, 7.789, 7.016], [8.214, 6.169, 5.39], [1.482, 3.083, 5.785], [4.566, 7.235, 10.961], [4.408, 0.585, 13.456], [6.249, 7.796, 6.079], [5.566, 3.624, 7.034], [2.552, 5.131, 9.275], [7.237, 7.799, 12.754], [0.556, 0.301, 9.316], [2.477, 4.132, 6.553], [10.492, 2.224, 7.729], [8.319, 2.761, 12.526], [6.082, 9.31, 10.546], [3.399, 9.342, 10.308], [3.595, 4.031, 14.598], [5.664, 2.043, 7.347], [4.088, 3.887, 6.406], [4.992, 8.235, 8.406], [2.497, 9.377, 11.657], [6.736, 4.058, 5.986], [1.448, 5.183, 10.457], [9.41, 3.754, 5.803], [3.561, 0.43, 22.687], [9.084, 0.309, 20.599], [2.148, 5.687, 23.172], [8.166, 9.897, 13.863], [2.208, 9.276, 21.072], [8.769, 2.188, 24.652], [8.771, 9.184, 24.653], [10.303, 6.538, 20.49], [1.033, 0.437, 22.887], [6.284, 3.938, 22.887], [0.712, 9.188, 24.699], [3.357, 3.934, 20.496], [10.065, 0.436, 24.279], [1.35, 6.869, 14.738], [9.87, 6.331, 16.778], [2.15, 9.187, 23.172], [7.752, 2.716, 16.685], [8.77, 5.688, 24.654], [1.074, 4.761, 16.432], [8.518, 3.818, 20.371], [4.98, 3.959, 17.029], [5.152, 10.276, 20.14], [7.756, 5.588, 21.019], [6.283, 7.513, 20.142], [1.557, 7.415, 20.43], [3.073, 4.075, 16.516], [8.813, 7.431, 22.694], [3.519, 9.185, 24.645], [8.813, 0.432, 22.696], [0.711, 2.188, 24.7], [8.868, 1.108, 17.204], [7.818, 9.294, 21.11], [7.657, 7.422, 16.572], [6.285, 0.439, 22.886], [3.56, 3.934, 22.689], [1.032, 3.937, 22.884], [4.813, 7.437, 24.274], [10.343, 2.493, 17.375], [7.401, 9.188, 23.18], [2.148, 2.188, 23.172], [10.183, 9.064, 20.138], [5.959, 2.187, 24.7], [2.328, 5.652, 21.032], [8.635, 7.959, 18.387], [10.04, 2.134, 20.219], [4.812, 0.436, 24.272], [10.065, 3.936, 24.278], [9.544, 4.276, 16.722], [2.142, 2.196, 20.95], [1.034, 7.436, 22.886], [6.286, 7.438, 22.889], [1.147, 2.104, 18.904], [4.813, 3.937, 24.273], [5.96, 5.686, 24.701], [7.559, 5.309, 16.731], [6.125, 1.384, 19.611], [7.548, 1.982, 21.048], [7.4, 2.188, 23.179], [3.518, 2.185, 24.642], [3.52, 5.688, 24.644], [0.713, 5.686, 24.698], [10.065, 7.436, 24.278], [8.363, 9.657, 16.479], [8.545, 7.428, 20.537], [3.562, 7.433, 22.687], [2.633, 0.74, 18.755], [5.21, 1.023, 17.691], [8.81, 3.935, 22.696], [7.4, 5.688, 23.181], [5.959, 9.189, 24.7], [3.388, 0.389, 20.608], [2.53, 2.095, 16.615], [5.153, 5.612, 10.898], [6.645, 3.927, 17.393], [5.827, 7.136, 17.518], [1.16, 6.723, 16.566], [6.854, 3.432, 19.073], [2.373, 3.711, 18.72], [8.732, 9.871, 10.524], [0.922, 7.712, 13.256], [0.472, 9.278, 13.926], [10.235, 8.863, 18.267], [3.17, 9.52, 16.91], [4.602, 2.329, 20.44], [3.666, 0.633, 16.859], [9.96, 0.856, 15.338], [0.175, 8.69, 16.412], [5.046, 6.902, 19.128], [9.313, 4.436, 18.75], [2.414, 7.909, 12.412], [1.102, 7.643, 18.346], [10.411, 0.151, 18.246], [8.818, 7.425, 14.764], [9.456, 3.844, 14.747], [4.766, 5.196, 19.616], [3.506, 7.688, 19.403], [7.927, 0.604, 18.899], [9.587, 9.701, 15.022], [6.419, 8.356, 15.225], [2.85, 6.215, 16.949]]}, "run_times": ["melt and quench of 2 cells with the learned potential PET-MAD, 64 runs (172 atoms): 2,213 to 8,244 s each on 4 vCPUs (AMD EPYC, Intel Xeon).", "r²SCAN relaxation, 128 runs (172 atoms): 115 to 1,035 s each on 16 vCPUs (AMD EPYC, Intel Xeon).", "HSE06 single point, 4 runs (172 atoms): 483 to 725 s each on 16 vCPUs (AMD EPYC, Intel Xeon)."]}